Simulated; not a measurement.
{"formula": "Tl2SiSe3", "space_group": "P-1", "property": "band gap's change with temperature", "method": {"name": "the non-adiabatic theory of Allen, Heine and Cardona, with r²SCAN's electrons and harmonic phonons from displaced atoms in a supercell", "program": "VASP 6.6.1, with our DFT code for the Born charges and the electronic permittivity; UPET 0.3.1 for the learned potentials; phonopy 4.13.0 to test the phonons; and our own scripts for the force constants, the longest polar waves and Fröhlich's estimate", "known_error": "In our tests on tetrahedral group IV, III–V and II–VI semiconductors, 12 slopes near 300 K were typically 12% off measurement, mostly too gentle, and 15 zero-point shifts 40% off (most against the values in Miglio et al., arXiv:2011.12765), mostly too large in size, but other crystals may err far more: in LiH the method missed nearly all of the gap's measured fall from 0 to 300 K."}, "notes": ["Each shift, and each change of the cell, is from the static crystal, whose atoms are at rest. A band edge's shift is positive upward in energy. The edges' wave vectors are the ground state's, and a real or warm crystal may order its valleys otherwise. Excitons, spin–orbit coupling and the phonons' anharmonicity are left out.", "The phonons were calculated in one supercell, of 96 atoms and with one wave vector for its electrons, and interpolated to a mesh of 14×14×10, with a correction for longer polar waves.", "A broadening of the levels by 20 meV leaves the polar phonons' part of the slope unsure by about 20%, and usually too steep.", "With Tl, spin–orbit coupling can change an edge and its shift.", "The vibrations are calculated without rVV10, in the cell that was relaxed with it.", "Fröhlich's binding, αħω, is what the field of the polar phonons alone would give a carrier at its band edge, and is only for comparison. Its mass is the square of the mean of √m over directions and over the edge's bands, a polar phonon's energy from the edge.", "A band edge's k is in the reciprocal vectors of the cell that is given.", "The remaining notes are on the crystal's structure and ground state.", "The gap in r²SCAN+rVV10 is typically 20 to 30% too narrow, by our tests."], "caution": "Some of these results are doubtful; see the notes after them.", "values": {"slope_at_300_K_meV_per_K": null, "zero_point_shift_meV": null, "shift_at_300_K_meV": null, "change_from_0_to_300_K_meV": null, "band_gap_at_300_K_in_r²SCAN+rVV10_eV": null, "by_vibrations_at_a_fixed_lattice": {"slope_at_300_K_meV_per_K": -0.59, "zero_point_shift_meV": -94, "shift_at_300_K_meV": -233}, "valence_edge_at_a_fixed_lattice": {"at": "a point near k = (0.59, −0.43, 0.03)", "slope_at_300_K_meV_per_K": 0.27, "zero_point_shift_meV": 46, "shift_at_300_K_meV": 111}, "conduction_edge_at_a_fixed_lattice": {"at": "a point near k = (0.23, 0.04, −0.53)", "slope_at_300_K_meV_per_K": -0.32, "zero_point_shift_meV": -47, "shift_at_300_K_meV": -123}, "frohlich_coupling": {"hole": 2.4, "electron": 1.9}, "frohlich_binding_meV": {"hole": 32, "electron": 25}, "frohlich_mass_m_e": {"hole": 0.81, "electron": 0.48}, "mean_electronic_permittivity": 7.5, "mean_static_permittivity": 19.6, "mean_polar_phonon_meV": 13, "mean_phonon_meV": 17, "rms_displacement_along_one_axis_pm": {"Si": {"0 K": 5.1, "300 K": 12.7}, "Se": {"0 K": 5.1, "300 K": 15.4}, "Tl": {"0 K": 4.9, "300 K": 19.1}}}, "structure": {"cell": {"a": 6.802, "b": 6.878, "c": 8.693, "alpha": 111.47, "beta": 91.04, "gamma": 112.92}, "sites": [["Tl", "2i", 0.0598, 0.3888, 0.1686], ["Tl", "2i", 0.3216, 0.2461, 0.6048], ["Si", "2i", 0.4537, 0.0681, 0.1814], ["Se", "2i", 0.1145, 0.984, 0.2299], ["Se", "2i", 0.2849, 0.7407, 0.59], ["Se", "2i", 0.4733, 0.7358, 0.9947]], "relaxed_in": "r²SCAN+rVV10", "starting_structure": "a calculated one from the Materials Project"}, "ground_state": {"method": "r²SCAN+rVV10", "program": "our DFT code", "energy_above_hull_meV_per_atom": 0, "band_gap_eV": 1.73, "band_gap_with_spin_orbit_eV": 1.65, "magnetic_order": "none"}, "notes_on_the_results": {"notes": ["The thermal expansion is left out, since in the learned potential PET-OMAD, which relaxes the structure in place of DFT, some modes change so steeply with strain that the approximation fails by 300 K, as it does near a soft mode or in a very anharmonic crystal.", "Taken at face value it gives a mean linear coefficient of 38.8 × 10⁻⁶/K.", "Without the expansion there are no totals, and the values at a fixed lattice aren't those of a real crystal.", "Halving that mesh moves the shifts at 0 and 300 K by 28 and 9 meV, and the slope by 0.08 meV/K.", "The valence edge's shift was taken 0.03 Å⁻¹ from it, at the nearest point that the sums' meshes hold, which makes it less sure.", "The conduction edge's shift was taken 0.08 Å⁻¹ from it, at the nearest point that the sums' meshes hold, which makes it less sure.", "Tl moves so far that anharmonicity, which is left out, probably matters at 300 K.", "In a first supercell, of 48 atoms, a phonon branch came out imaginary or nearly so between the calculated wave vectors, so the run was repeated in one of 96 atoms, whose result this is.", "In the first supercell the gap's shifts at a fixed lattice, at 0 and 300 K, were −94 and −224 meV, with a slope of −0.564 meV/K, and may be far off.", "In VASP's runs for the vibrations, the gap between the wave vectors of the ground state's edges is 1.76 eV before any shift.", "The real gap of some compounds of monovalent Tl widens with warming. If this is such a crystal, even the slope's sign may be wrong. After our tests, and with our DFT code, this method gave PbTe +0.03 meV/K in all and −0.08 at a fixed lattice, against a measured +0.3 to +0.5 (quoted in arXiv:1809.02643)."]}, "run_times": {"this_property": ["Our DFT code, r²SCAN single point (12 atoms, 48 k-points): 17 s on 4 vCPUs (Intel Xeon).", "Our DFT code, r²SCAN DFPT permittivity and Born charges with their ground state (12 atoms, 48 k-points, further k-points of its own for the field's response): 3.3 min on 4 vCPUs (Intel Xeon 6975P-C).", "The learned potential PET-OMAD, relaxation, and quasi-harmonic phonons in supercells (12-atom unit cell): 3.0 min on 4 vCPUs (AMD EPYC).", "Our DFT code, r²SCAN+rVV10 single point with band energies, 5 runs (12 atoms, 36 k-points): from 9 s (bands at 1 k-point) to 17 s (bands at 29 k-points) on 4 vCPUs, summing to 64 s."]}}